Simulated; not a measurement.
{"material": "LuPd2Sn", "space_group": "Fm-3m (225)", "method": "Plane-wave PAW DFT in our DFT code, on a perfect, fully ordered crystal, which may really be disordered, or stable only at another pressure or temperature. The main method, r²SCAN, relaxed it at 0 K within its space group, and searched its primitive cell for a lower electronic or magnetic state. Its Fermi surface is in r²SCAN, PBEsol, LAK (the meta-GGA of Lebeda, Aschebrock and Kümmel), HSE06 and r²SCAN with spin–orbit coupling, all from that structure and any moments, with no further search. Spin–orbit coupling is left out unless it's named. The interpolated bands were cut into sheets at a row of energies, for a thermal mean at 295 K, and Chambers's formula was summed over the electrons' semiclassical orbits on them, without magnetic breakdown. Except in any section on phonons, the scattering isn't calculated. Every state is assumed to have either the same mean free path λ or the same relaxation time, whose size then cancels from the weak-field Hall coefficient.", "definitions": "The Hall tensor R is that of E = (R B) × J, and is negative for electrons. Its mean is a third of its trace. The Hall density is 1/|eR|, from that mean, and counts the carriers only for a single round pocket. ρλ is the resistivity times an equal path, and its mean is that of the mean conductivity. The Hall mobility is the size of the mean R over the mean resistivity, so in an anisotropic metal it mixes directions. It's left out where the anisotropy is extreme, or puts it above the mobility for every choice of axes. The ballistic conductance is per area of the named plane. x lies along a, y in the plane of a and b, and z at right angles to both.", "tests": "Our tests, as shares of a Hall tensor's largest component (or of 0.5e-10 m³/C, if that is more), for assumed scattering: in the main method, finer meshes and sheets moved about 4,000 metals' tensors at 0 K by a median 0.3%, about one in 100 by over 10%, and the worst by 56%. Our own sum over the triangles stands in for the orbits where the usual sheets failed, where ρλ differs over tenfold between directions, or where the tensors at 0 and 295 K lie very far apart. In PBEsol, VASP with BoltzTraP2 repeated 131 cells of up to 8 atoms within a median 2.5% for equal paths and 5% for equal times, though a tenth were over about 20% off, and the worst 73%. The finer settings moved the mean transverse magnetoresistance at 100 T nm by a median 0.3% of itself and up to 20%, where it's over 0.001%. HSE06's k-mesh is twice as coarse as the others', and neither it nor the phonons' meshes were tested.", "lab_check": "Our Hall coefficients missed their lab check, which was fixed beforehand for equal paths. In 15 nonmagnetic compounds at room temperature, two of them silicides and none an aluminide, the main method's differed from the measured ones by a median 59%, with one sign wrong, and 5 of 14 elements' signs were wrong too. For equal times the compounds' differed by 57%, with no sign wrong. With the phonons' own scattering they differed by 39%, with no sign wrong, in the 14 that gave a value. Most of the measurements are of films or were read off figures, and three doubtful ones were left out. Other studies of three of our worst misses, which we looked for only afterwards, differ from those used by up to tenfold and lie nearer to ours, so these figures may overstate our errors up to twofold.", "series": ["Crystals in Fm-3m with 2 Pd, 1 Sn and 1 X in the primitive cell: Hall coefficients"], "with_the_phonons'_scattering": {"method": "The linearised Boltzmann equation was solved at 295 K, at each functional's own 0 K lattice and without spin–orbit coupling, with harmonic phonons and their couplings from density-functional perturbation theory. It leaves out thermal expansion, anharmonicity, defects and all other scattering. The mean free path is ρλ over the resistivity, averaged over three axes.", "by_method": {"r²SCAN": {"Hall_coefficient_1e-10_m3_C": 5.93, "resistivity_uohm_cm": 42.6, "mean_free_path_nm": 3.23, "Hall_mobility_cm2_V_s": 14.0, "cell_lengths_A": [6.666, 6.666, 6.666]}, "PBEsol": {"Hall_coefficient_1e-10_m3_C": 7.01, "resistivity_uohm_cm": 42.7, "mean_free_path_nm": 3.24, "Hall_mobility_cm2_V_s": 16.0, "cell_lengths_A": [6.619, 6.619, 6.619]}, "RPBE": {"Hall_coefficient_1e-10_m3_C": 4.39, "resistivity_uohm_cm": 39.7, "mean_free_path_nm": 3.48, "Hall_mobility_cm2_V_s": 11.0, "cell_lengths_A": [6.792, 6.792, 6.792]}}, "the_resistivity's_lab_check": "This method missed its lab check. At room temperature the main method differed from the measured phonon-limited resistivities of 10 compounds by a factor of 1.6 on average (7 too low). Studies of one compound can differ by 70%. It differed from 16 less certain values, most of which include defects' resistance, by a factor of 1.9 on average (15 too low)."}, "Hall_coefficient_at_295_K_for_assumed_scattering_1e-10_m3_C": {"r²SCAN": {"equal_mean_free_paths": 3.42, "equal_relaxation_times": 3.39}, "PBEsol": {"equal_mean_free_paths": 3.43, "equal_relaxation_times": 3.59}, "LAK": {"equal_mean_free_paths": 3.48, "equal_relaxation_times": 3.26}, "HSE06": {"equal_mean_free_paths": 3.35, "equal_relaxation_times": 2.96}, "r²SCAN with spin–orbit coupling": {"equal_mean_free_paths": 3.45, "equal_relaxation_times": 3.42}}, "its_mean_for_equal_paths": {"sign": "All 5 methods with a value have it positive, though they share that assumption.", "range_across_methods_1e-10_m3_C": 0.13, "as_percent_of_their_mean_size": 3.8}, "from_that_mean": {"r²SCAN": {"sign": "as of holes", "Hall_density_1e22_per_cm3": 1.82, "Hall_density_per_atom": 0.338, "Hall_mobility_for_each_nm_of_path_cm2_V_s": 2.48}, "PBEsol": {"sign": "as of holes", "Hall_density_1e22_per_cm3": 1.82, "Hall_density_per_atom": 0.337, "Hall_mobility_for_each_nm_of_path_cm2_V_s": 2.49}, "LAK": {"sign": "as of holes", "Hall_density_1e22_per_cm3": 1.79, "Hall_density_per_atom": 0.332, "Hall_mobility_for_each_nm_of_path_cm2_V_s": 2.52}, "HSE06": {"sign": "as of holes", "Hall_density_1e22_per_cm3": 1.86, "Hall_density_per_atom": 0.345, "Hall_mobility_for_each_nm_of_path_cm2_V_s": 2.45}, "r²SCAN with spin–orbit coupling": {"sign": "as of holes", "Hall_density_1e22_per_cm3": 1.81, "Hall_density_per_atom": 0.335, "Hall_mobility_for_each_nm_of_path_cm2_V_s": 2.49}}, "by_band_in_r²SCAN_for_equal_paths": {"about": "The bands near the Fermi level, upwards in energy, but for those with next to no part. Two that a screw axis sticks together on a face of the zone count as one.", "bands": [{"percent_of_the_conductivity": 2.1, "part_of_the_mean_Hall_coefficient_1e-10_m3_C": 0.352}, {"percent_of_the_conductivity": 33.3, "part_of_the_mean_Hall_coefficient_1e-10_m3_C": 2.96}, {"percent_of_the_conductivity": 64.6, "part_of_the_mean_Hall_coefficient_1e-10_m3_C": 0.11}]}, "magnetoresistance": {"about": "The rise of the resistivity in a field, in % and to no finer than 0.001, for equal paths. It depends only on the field times the path. A mean is over fields and currents along x, y and z. These values have no lab check.", "transverse_mean": {"r²SCAN": {"100 T nm": 1.2, "1000 T nm": 35.0}, "PBEsol": {"100 T nm": 1.3, "1000 T nm": 37.0}, "LAK": {"100 T nm": 1.1, "1000 T nm": 32.0}, "HSE06": {"100 T nm": 1.2, "1000 T nm": 33.0}, "r²SCAN with spin–orbit coupling": {"100 T nm": 1.1, "1000 T nm": 35.0}}, "longitudinal_mean": {"r²SCAN": {"100 T nm": 0.89, "1000 T nm": 23.0}, "PBEsol": {"100 T nm": 0.98, "1000 T nm": 24.0}, "LAK": {"100 T nm": 0.76, "1000 T nm": 21.0}, "HSE06": {"100 T nm": 0.8, "1000 T nm": 21.0}, "r²SCAN with spin–orbit coupling": {"100 T nm": 0.84, "1000 T nm": 23.0}}}, "Fermi_surface": {"r²SCAN": {"rho_lambda_1e-16_ohm_m2": 13.8, "mean_speed_1e5_m_s": 6.73, "ballistic_conductance_1e15_S_m2": {"(001)": 0.518, "(110)": 0.548, "(111)": 0.56}}, "PBEsol": {"rho_lambda_1e-16_ohm_m2": 13.8, "mean_speed_1e5_m_s": 6.39, "ballistic_conductance_1e15_S_m2": {"(001)": 0.518, "(110)": 0.546, "(111)": 0.559}}, "LAK": {"rho_lambda_1e-16_ohm_m2": 13.8, "mean_speed_1e5_m_s": 6.63, "ballistic_conductance_1e15_S_m2": {"(001)": 0.513, "(110)": 0.545, "(111)": 0.562}}, "HSE06": {"rho_lambda_1e-16_ohm_m2": 13.7, "mean_speed_1e5_m_s": 7.81, "ballistic_conductance_1e15_S_m2": {"(001)": 0.522, "(110)": 0.551, "(111)": 0.567}}, "r²SCAN with spin–orbit coupling": {"rho_lambda_1e-16_ohm_m2": 13.9, "mean_speed_1e5_m_s": 6.65, "ballistic_conductance_1e15_S_m2": {"(001)": 0.514, "(110)": 0.544, "(111)": 0.556}}}, "at_0_K": {"Hall_coefficient_1e-10_m3_C": {"r²SCAN": {"equal_mean_free_paths": 3.41, "equal_relaxation_times": 3.39}}, "largest_change_of_a_component_with_finer_meshes_and_sheets_in_r²SCAN": {"equal_mean_free_paths": {"1e-10_m3_C": 0.005, "percent_of_the_largest_component": 0.1}, "equal_relaxation_times": {"1e-10_m3_C": 0.006, "percent_of_the_largest_component": 0.2}}}, "copper_calculated_likewise": {"Hall_coefficient_at_295_K_1e-10_m3_C": {"with_the_phonons'_scattering": {"r²SCAN": -0.399, "PBEsol": -0.389, "RPBE": -0.477}, "equal_mean_free_paths": {"r²SCAN": -0.357, "PBEsol": -0.358, "LAK": -0.35, "HSE06": -0.375}, "equal_relaxation_times": {"r²SCAN": -0.452, "PBEsol": -0.453, "LAK": -0.444, "HSE06": -0.472}}, "transverse_magnetoresistance_at_100_T_nm_percent": {"r²SCAN": 0.027, "PBEsol": 0.027, "LAK": 0.027, "HSE06": 0.028}}, "structure_in_r²SCAN": {"conventional_cell": {"lengths_A": [6.6661, 6.6661, 6.6661], "angles_deg": [90.0, 90.0, 90.0]}, "primitive_vectors_A": [[0.0, 3.333, 3.333], [3.333, 0.0, 3.333], [3.333, 3.333, 0.0]], "fractional_sites": [["Lu", 0.0, 0.0, 0.0], ["Pd", 0.25, 0.25, 0.25], ["Pd", 0.75, 0.75, 0.75], ["Sn", 0.5, 0.5, 0.5]]}, "run_times": ["r²SCAN relaxation of the crystal, with a search for lower electronic states, in our DFT code (4 atoms): 20 s on 32 vCPUs (AMD EPYC).", "r²SCAN Fermi sheets at 295 K, with their orbits in a magnetic field, in our DFT code (4 atoms): 200 s on 16 vCPUs (Intel Xeon).", "r²SCAN Fermi sheets at 0 K, with their orbits in a magnetic field, in our DFT code, 2 runs (4 atoms): 17 to 28 s each on 16 vCPUs (Intel Xeon).", "PBEsol Fermi sheets at 295 K, with their orbits in a magnetic field, in our DFT code (4 atoms): 118 s on 16 vCPUs (AMD EPYC).", "LAK Fermi sheets at 295 K, with their orbits in a magnetic field, in our DFT code (4 atoms): 62 s on 16 vCPUs (Intel Xeon).", "HSE06 Fermi sheets at 295 K, with their orbits in a magnetic field, in our DFT code (4 atoms): 180 s on 16 vCPUs (Intel Xeon).", "r²SCAN with spin–orbit coupling Fermi sheets at 295 K, with their orbits in a magnetic field, in our DFT code (4 atoms): 114 s on 16 vCPUs (AMD EPYC).", "r²SCAN phonons and their Hall coefficient, in our DFT code (4 atoms): 423 s on 32 vCPUs (Intel Xeon).", "PBEsol relaxation of the crystal, with a search for lower electronic states, in our DFT code (4 atoms): 22 s on 32 vCPUs (Intel Xeon).", "PBEsol phonons and their Hall coefficient, in our DFT code (4 atoms): 425 s on 32 vCPUs (Intel Xeon).", "RPBE relaxation of the crystal, with a search for lower electronic states, in our DFT code (4 atoms): 26 s on 32 vCPUs (Intel Xeon).", "RPBE phonons and their Hall coefficient, in our DFT code (4 atoms): 370 s on 32 vCPUs (Intel Xeon)."]}